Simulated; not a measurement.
{"formula": "MnWO4", "space_group": "P2/c", "property": "orbital make-up of the electronic states", "method": {"name": "r²SCAN+U (U = 1.7 eV on Mn and 3 eV on W), with Löwdin's projections of the states", "program": "our DFT code", "known_error": "In our tests on eleven compounds of Cr to Ni, VASP's U, which acts on other orbitals than our DFT code's, gave the d states 1 to 9 points more of the valence edge, in one made the lowest empty state another band's, and moved the d states' centre up by up to 0.4 eV and the anion's p down by up to 0.6 in the five where those were compared, while another choice of orbitals often changes a share by 10 to 60% of itself."}, "notes": ["Our DFT code projects the states on free atoms' orbitals, made orthogonal by Löwdin's method, and our own script averages over energy, so counts and shares are approximate.", "A shell's centre is the mean energy of the middle 80% of its filled states, over all its element's atoms, and its marks are the means around their 10% and 90% points. Its count includes its share of the bonds, so a formally empty shell has one too.", "What a shell has below the lowest energy that is counted, as in the 2s bands of N, O and F, is left out, so its count can be short.", "Energies are from the valence-band top, and states are counted down to −12 eV. A shell may have gaps between its marks, so its centre is a mean and needn't be a level. Weight in a distant band can pull a mark far out, and the centre too.", "The U lowers the filled states of the shell that it acts on and raises the empty ones, so these figures depend on its size.", "The shares of the highest filled and the lowest empty state are means over any states that are degenerate with them. Those within 0.3 eV can differ, since a flatter band nearby can outweigh that state.", "The rest of the states lies in shells that aren't named, such as most elements' outer s, or in no orbital, as between the atoms. Most metals' empty p shells aren't projected on, so their neighbours' counts and shares take in part of that weight.", "These states are calculated without spin–orbit coupling, which would split W 5d.", "The remaining notes are on the crystal's structure and ground state.", "In our tests on oxides of divalent Mn or Ni, the gap in r²SCAN with a U was mostly too narrow, by up to 1.8 eV.", "r²SCAN+U can choose the wrong magnetic order, or give one to a crystal that really has none."], "caution": "The crystal's structure or ground state is in some doubt; see the notes after the results.", "structure": {"cell": {"a": 4.824, "b": 5.771, "c": 5, "beta": 91.1}, "sites": [["Mn", "2e", 0, 0.1816, 0.25], ["W", "2f", 0.5, 0.6799, 0.25], ["O", "4g", 0.2483, 0.1263, 0.6048], ["O", "4g", 0.2898, 0.3969, 0.0578]], "relaxed_in": "r²SCAN+U (U = 1.7 eV on Mn and 3 eV on W)", "starting_structure": "a measured one from the Crystallography Open Database"}, "values": {"filled_shells": {"Mn 3d": {"electrons_per_atom": 5.1, "centre_eV": -2.17, "lower_mark_eV": -5.0, "upper_mark_eV": -0.3}, "W 5d": {"electrons_per_atom": 3.0, "centre_eV": -5.27, "lower_mark_eV": -6.7, "upper_mark_eV": -2.5}, "O 2p": {"electrons_per_atom": 4.9, "centre_eV": -3.79, "lower_mark_eV": -6.3, "upper_mark_eV": -1.6}}, "shares_within_0.3_eV_of_the_valence_band_top_percent": {"Mn 3d": 52, "O 2p": 39, "W 5d": 5, "the rest": 4}, "shares_within_0.3_eV_of_the_conduction_band_bottom_percent": {"W 5d": 69, "O 2p": 20, "Mn 3d": 4, "the rest": 6}, "shares_of_the_highest_filled_state_percent": {"Mn 3d": 47, "O 2p": 46, "W 5d": 5, "the rest": 2}, "shares_of_the_lowest_empty_state_percent": {"W 5d": 72, "O 2p": 17, "Mn 3d": 3, "the rest": 8}}, "ground_state": {"method": "r²SCAN+U", "program": "our DFT code", "energy_above_hull_meV_per_atom": 0, "magnetic_order": "antiferromagnetic"}, "notes_on_the_results": {"notes": ["The remaining notes are on the crystal's structure and ground state.", "One compound that might be among its lowest competing phases, W₂₅O₇₃ (from the Materials Project, space group P2/c, with 196 atoms in its primitive cell), went uncalculated, so the energy above the hull may be too low."]}, "run_times": {"this_property": ["Our DFT code, r²SCAN+U single point with density of states (24 atoms, 75 k-points, 660-point k-mesh for the density of states, spin-polarised): 57 s on 16 vCPUs (AMD EPYC)."]}}